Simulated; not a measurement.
{"formula": "Ba3EuIr2O9", "space_group": "C2/c", "property": "electric field gradients and quadrupole couplings", "method": {"name": "r²SCAN", "program": "dft", "known_error": "These runs use the DFT code's usual PAW data, as the ground state did."}, "notes": ["The gradients are for atoms at rest. Vzz is the tensor's principal value of largest size. A coupling is the size of eQVzz/h, for the isotope's tabulated quadrupole moment Q (Stone, IAEA, INDC(NDS)-0833, 2021). A site's number counts its element's sites in the structure's order.", "Spin–orbit coupling is left out, which can move the gradients at and beside Eu and Ir. In our tests it moved some heavy elements' by next to nothing, and Bi's in Bi₂Se₃ by over half.", "The gradients are those of the magnetic state, whose order, uneven filling of the orbitals or slight distortion can give a site a gradient or an asymmetry that the structure's symmetry forbids. Where it makes a site's atoms differ, the largest is given. An NQR line leaves out the hyperfine field of that order, which would split it.", "The gradient at Ir depends on how its open d shell is filled, which spin–orbit coupling, left out here, can change. In our tests on four salts of Fe with nearly degenerate d orbitals, the splittings were mostly 1.6 to 3 times too large.", "The remaining notes are on the crystal's structure and ground state.", "r²SCAN can make the volume of a compound of divalent Eu 5% too small. It also binds trivalent Eu too weakly, by about 0.6 eV for each Eu atom beyond its usual error, in our test against measurement.", "r²SCAN can choose the wrong magnetic order in a metal."], "caution": "The crystal's structure or ground state is in some doubt; see the notes after the results.", "structure": {"cell": {"a": 5.927, "b": 10.255, "c": 14.679, "beta": 91.03}, "sites": [["Ba", "4e", 0, 0.0012, 0.25], ["Ba", "8f", 0.0029, 0.3337, 0.5945], ["Eu", "4a", 0, 0, 0], ["Ir", "8f", 0.0078, 0.3335, 0.1656], ["O", "4e", 0, 0.4916, 0.25], ["O", "8f", 0.0187, 0.1786, 0.0895], ["O", "8f", 0.2135, 0.4115, 0.417], ["O", "8f", 0.2359, 0.2546, 0.2558], ["O", "8f", 0.2501, 0.0892, 0.9044]], "relaxed_in": "r²SCAN", "starting_structure": "a guess, made by putting other elements into another crystal's structure, and relaxing or resizing it with learned potentials"}, "values": {"sites": {"Ba1": {"Vzz_1e21_V_per_m2": 6.37, "asymmetry": 0.45, "isotope": "137Ba", "quadrupole_coupling_size_MHz": 36.4, "highest_NQR_line_MHz": 18.8}, "Ba2": {"Vzz_1e21_V_per_m2": 3.07, "asymmetry": 0.16, "isotope": "137Ba", "quadrupole_coupling_size_MHz": 17.5, "highest_NQR_line_MHz": 8.8}, "Eu": {"Vzz_1e21_V_per_m2": null}, "Ir": {"Vzz_1e21_V_per_m2": 29.9, "asymmetry": 0.08, "Vzz_axis": "at 55° to its shortest bond (to O)", "isotope": "191Ir", "quadrupole_coupling_size_MHz": 589, "highest_NQR_line_MHz": 295}, "O1": {"Vzz_1e21_V_per_m2": -8.77, "asymmetry": 0.01, "isotope": "17O", "quadrupole_coupling_size_MHz": 5.43, "highest_NQR_line_MHz": 1.63}, "O2": {"Vzz_1e21_V_per_m2": 7.68, "asymmetry": 0.14, "isotope": "17O", "quadrupole_coupling_size_MHz": 4.76, "highest_NQR_line_MHz": 1.42}, "O3": {"Vzz_1e21_V_per_m2": 7.69, "asymmetry": 0.16, "isotope": "17O", "quadrupole_coupling_size_MHz": 4.76, "highest_NQR_line_MHz": 1.42}, "O4": {"Vzz_1e21_V_per_m2": -8.55, "asymmetry": 0.03, "isotope": "17O", "quadrupole_coupling_size_MHz": 5.29, "highest_NQR_line_MHz": 1.59}, "O5": {"Vzz_1e21_V_per_m2": 8.06, "asymmetry": 0.08, "isotope": "17O", "quadrupole_coupling_size_MHz": 4.99, "highest_NQR_line_MHz": 1.49}}}, "ground_state": {"method": "r²SCAN", "program": "dft", "energy_above_hull_meV_per_atom": 2, "magnetic_order": "ferromagnetic"}, "notes_on_the_results": {"notes": ["In 10²¹ V/m², Vzz comes out as −1.97 (asymmetry 0.29) at Eu. That isn't given as a value, since the f shell isn't half full, and this calculation can't be relied on for which of its orbitals are filled.", "Among the atoms of Ir, Vzz lies along 2 different directions.", "By Löwdin's projections in the DFT code, Ir's d orbitals hold 6.92 electrons, and dxy + dx²−y² − (dxz + dyz)/2 − dz² is +0.39, with z along the axis of Vzz. These counts move charge from anions to cations, so they compare only between sites with like neighbours, and to about 0.03 electron. A positive imbalance makes Vzz more positive, but uneven p orbitals, which aren't counted, often outweigh it.", "The gradient at Ir is less sure than the known error says.", "At Ba1, Ba2, O1, O2, O3, O4 and O5, a coarser mesh of k-points may change the gradient by up to a quarter, or by 0.04 × 10²¹ V/m² where it is small.", "The remaining notes are on the crystal's structure and ground state.", "Its Eu has a moment of about 6 μB, which marks it as trivalent, or nearly so. The real trivalent ion has no moment in its ground state, since its orbital moment, which is left out here, cancels its spin. r²SCAN also puts its one empty majority-spin 4f level at or just above the Fermi level, which closes any real gap or makes it far too narrow.", "r²SCAN puts europium's filled 4f states too high, which often closes a gap, and then makes its magnetic order unreliable. In that functional the crystal's electrons nearly fill whole bands, so the real one may well be a semiconductor.", "Spin–orbit coupling takes the ground state's density of states at the Fermi level from 0.26 to 0.38 per eV per atom."]}, "run_times": {"this_property": ["r²SCAN single point with electric field gradients (30 atoms, 252 k-points, spin-polarised): 1.9 min on 16 vCPUs (Intel Xeon).", "r²SCAN single point with electric field gradients on a coarser k-mesh as a check (30 atoms, 120 k-points, spin-polarised): 2.4 min on 16 vCPUs (Intel Xeon).", "r²SCAN single point (30 atoms, 252 k-points, spin-polarised): 7.5 min on 16 vCPUs (Intel Xeon).", "Together these used 3.2 vCPU-hours."]}}